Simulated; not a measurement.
{"material": "amorphous Al₀.₇Hf₀.₃O₁.₂N₀.₃ on monolayer MoS₂", "family": "amorphous insulators on monolayer channels", "design": {"channel": "MoS2", "host": "Al", "guest": "Hf", "share": 0.3, "nitrogen": 0.2}, "what": "one cell of amorphous Al₀.₇Hf₀.₃O₁.₂N₀.₃", "formula": "Al32Hf14N14O55", "method": "Quenched from the melt with the learned potential PET-MAD, which also gave the vibrations, and relaxed with its cell in r²SCAN (our DFT code). The gap with vibrations is from one snapshot, so its difference from the gap at rest is noisy. A gap is at Γ. It passes over one filled level for every 20 anions, and up to as many empty ones that are spread over fewer than ten atoms. Our DFT code is version 0.2.0, and VASP is version 6.6.1, in our patched build r10. PET-MAD gives forces in two ways, as the gradient of its energy and by a quicker direct prediction, which needn't agree with it. This cell was quenched with the gradient, and the glasses in the method's own check against measurements with the direct forces. The optical permittivity is from r²SCAN in VASP.", "check_against_measurements": {"summary": "This method failed its check, against 20 barriers for holes by photoemission on MoS₂ and WS₂ of one or more layers. A change of insulator was 1.31 eV off (root mean square), where 0.5 was allowed and predicting no change gives 1.28. The values were 1.0 eV off, and the worst, one each of TiO₂ and ZnO, 2.5 eV. Three changes of channel on silica were 0.95 eV off, against 0.57. Six conduction edges by internal photoemission were from 0.4 eV too low to 1.4 eV too high. These figures are from before hydrogen was tethered to the anions in the melt. The channel's gap, which the barrier for electrons subtracts, is unchecked, as are the density, the permittivity and the bonds.", "properties": {}}, "caveats": ["By our own rule, a cell is partly crystallised if its cations' strongest Bragg peak is over half a perfect crystal's. Glassy ones have 0.15 to 0.4 of it, and some lie between.", "The hybrid's gaps of these glasses can miss those of real films by about 2 eV either way. Silica's is 9.9 eV against a measured 8.9 (Afanas'ev and Stesmans, 2000)."], "quench_ps": 14.1, "partly_crystallised": false, "density_g_cm3": 5.12, "optical_permittivity_zz": 3.432, "gap_ev": {"r2scan": 3.831, "hse06": 4.715, "dielectric_dependent_pbe0": 5.807, "dielectric_dependent_pbe0_with_vibrations": 5.376}, "cations": {"Al": {"anions_around": 4.312, "median_bond_angstrom": 1.817}, "Hf": {"anions_around": 6.0, "median_bond_angstrom": 2.126}}, "largest_force_left_ev_angstrom": 0.042, "structure_from_learned_potential": {"lattice_angstrom": [[11.303, 0.0, 0.0], [0.0, 11.303, 0.0], [0.0, 0.0, 11.303]], "sites_fractional": [["N", 0.9357, 0.1617, 0.9804], ["Hf", 0.0343, 0.2464, 0.1099], ["Hf", 0.1373, 0.7964, 0.9395], ["O", 0.1838, 0.2655, 0.0163], ["O", 0.9446, 0.5748, 0.6919], ["N", 0.9175, 0.9901, 0.7657], ["O", 0.1886, 0.8869, 0.3271], ["Al", 0.9685, 0.5562, 0.0571], ["O", 0.3042, 0.8185, 0.8149], ["O", 0.3016, 0.0758, 0.7329], ["N", 0.0051, 0.1902, 0.5184], ["O", 0.9127, 0.8166, 0.2478], ["O", 0.7429, 0.5049, 0.3474], ["O", 0.6616, 0.7529, 0.3056], ["O", 0.4086, 0.0095, 0.968], ["Al", 0.6622, 0.6954, 0.9586], ["Hf", 0.7448, 0.9358, 0.7557], ["O", 0.2313, 0.074, 0.4335], ["O", 0.1442, 0.4256, 0.7644], ["Hf", 0.3433, 0.1746, 0.0153], ["Al", 0.6135, 0.2711, 0.086], ["Al", 0.6155, 0.2335, 0.5338], ["Al", 0.506, 0.3619, 0.8637], ["Hf", 0.5692, 0.4675, 0.3477], ["Al", 0.6939, 0.6685, 0.7456], ["O", 0.3632, 0.4667, 0.3433], ["Al", 0.8511, 0.2992, 0.9344], ["Al", 0.8863, 0.6742, 0.581], ["Al", 0.7468, 0.3982, 0.6955], ["O", 0.8709, 0.2771, 0.2934], ["N", 0.3768, 0.4637, 0.8279], ["O", 0.8562, 0.9631, 0.0889], ["O", 0.3383, 0.5246, 0.5923], ["O", 0.7664, 0.6058, 0.8775], ["N", 0.8737, 0.3369, 0.7767], ["Al", 0.8646, 0.807, 0.091], ["O", 0.8908, 0.3728, 0.0748], ["O", 0.372, 0.911, 0.572], ["O", 0.8096, 0.0338, 0.3346], ["Hf", 0.1622, 0.1393, 0.6036], ["O", 0.0443, 0.7683, 0.7876], ["Al", 0.2833, 0.9262, 0.7087], ["N", 0.2314, 0.6371, 0.9351], ["O", 0.1247, 0.9724, 0.9286], ["Al", 0.5309, 0.0511, 0.875], ["N", 0.5273, 0.6155, 0.4668], ["N", 0.0363, 0.0981, 0.2435], ["O", 0.5428, 0.9707, 0.7418], ["Al", 0.0059, 0.2198, 0.3619], ["Al", 0.2337, 0.9118, 0.4853], ["Al", 0.9268, 0.6659, 0.8376], ["Al", 0.714, 0.0164, 0.4568], ["O", 0.5481, 0.3713, 0.4989], ["O", 0.7134, 0.5441, 0.6436], ["O", 0.994, 0.7886, 0.547], ["Al", 0.0199, 0.0687, 0.8684], ["O", 0.4888, 0.9029, 0.1602], ["Al", 0.4008, 0.1874, 0.7094], ["Al", 0.4695, 0.5144, 0.0677], ["O", 0.465, 0.2297, 0.1143], ["O", 0.9971, 0.5184, 0.9047], ["Hf", 0.3904, 0.6652, 0.8547], ["Hf", 0.2119, 0.463, 0.2416], ["N", 0.5034, 0.6632, 0.9986], ["O", 0.8214, 0.7598, 0.7076], ["Al", 0.357, 0.9383, 0.0963], ["Al", 0.9913, 0.447, 0.7647], ["O", 0.5307, 0.6541, 0.7271], ["O", 0.5963, 0.9064, 0.4843], ["O", 0.7523, 0.285, 0.5876], ["O", 0.7178, 0.7491, 0.0903], ["O", 0.5005, 0.1446, 0.5937], ["Hf", 0.3421, 0.622, 0.4332], ["O", 0.5591, 0.4068, 0.0032], ["Al", 0.9168, 0.9803, 0.236], ["O", 0.2809, 0.0619, 0.1579], ["Hf", 0.5213, 0.5108, 0.6236], ["O", 0.7102, 0.2469, 0.9616], ["O", 0.6574, 0.796, 0.8432], ["Hf", 0.5414, 0.7446, 0.1778], ["O", 0.2254, 0.7436, 0.5037], ["O", 0.6963, 0.1352, 0.1438], ["O", 0.296, 0.2804, 0.6385], ["Hf", 0.2028, 0.4706, 0.9435], ["N", 0.7515, 0.0438, 0.6071], ["Al", 0.2813, 0.4229, 0.697], ["O", 0.5359, 0.556, 0.2006], ["N", 0.4588, 0.2066, 0.8603], ["Al", 0.8135, 0.4143, 0.2246], ["O", 0.8786, 0.5588, 0.1867], ["Al", 0.2411, 0.7631, 0.243], ["O", 0.1067, 0.3222, 0.2848], ["O", 0.666, 0.3411, 0.2231], ["O", 0.7649, 0.7212, 0.4914], ["O", 0.3894, 0.7318, 0.2909], ["O", 0.5955, 0.3825, 0.739], ["Al", 0.739, 0.1808, 0.2835], ["Al", 0.6181, 0.7516, 0.4543], ["Al", 0.7803, 0.09, 0.018], ["Al", 0.1875, 0.0431, 0.284], ["O", 0.0612, 0.1669, 0.7493], ["Al", 0.0846, 0.7001, 0.4442], ["O", 0.6436, 0.1539, 0.4038], ["N", 0.1728, 0.628, 0.3118], ["Hf", 0.8891, 0.1681, 0.6538], ["O", 0.0983, 0.476, 0.0996], ["O", 0.6858, 0.0266, 0.9075], ["O", 0.2495, 0.8229, 0.0994], ["Hf", 0.8276, 0.6679, 0.3251], ["Al", 0.0153, 0.8786, 0.6778], ["O", 0.9547, 0.6101, 0.4386], ["N", 0.9683, 0.7198, 0.0047], ["Al", 0.5073, 0.9839, 0.5931], ["N", 0.1468, 0.9531, 0.6213], ["O", 0.3235, 0.4632, 0.0942]]}, "structure_after_r2scan": {"lattice_angstrom": [[11.185, -0.015, 0.158], [-0.015, 11.218, 0.085], [0.158, 0.085, 11.475]], "sites_fractional": [["N", 0.9377, 0.1664, 0.98], ["Hf", 0.0322, 0.2517, 0.1096], ["Hf", 0.1375, 0.7974, 0.9401], ["O", 0.1854, 0.2633, 0.0156], ["O", 0.9459, 0.5808, 0.6998], ["N", 0.9152, 0.9942, 0.7656], ["O", 0.1866, 0.8857, 0.3304], ["Al", 0.966, 0.5461, 0.0596], ["O", 0.3014, 0.8174, 0.8133], ["O", 0.301, 0.0739, 0.7286], ["N", 0.0084, 0.192, 0.5157], ["O", 0.9151, 0.8134, 0.2445], ["O", 0.7388, 0.5024, 0.3471], ["O", 0.6644, 0.7548, 0.3033], ["O", 0.4063, 0.0047, 0.9666], ["Al", 0.6615, 0.6985, 0.9589], ["Hf", 0.7427, 0.9389, 0.7522], ["O", 0.2324, 0.0736, 0.4308], ["O", 0.1464, 0.4276, 0.7662], ["Hf", 0.3434, 0.1714, 0.0162], ["Al", 0.6135, 0.2705, 0.0856], ["Al", 0.6243, 0.2332, 0.5376], ["Al", 0.5082, 0.3628, 0.8646], ["Hf", 0.5641, 0.4599, 0.3465], ["Al", 0.6924, 0.6748, 0.7468], ["O", 0.3614, 0.462, 0.346], ["Al", 0.85, 0.3022, 0.9334], ["Al", 0.8771, 0.6708, 0.5839], ["Al", 0.7514, 0.4037, 0.6939], ["O", 0.8723, 0.277, 0.2869], ["N", 0.3766, 0.4636, 0.8307], ["O", 0.8583, 0.9617, 0.0876], ["O", 0.3414, 0.5263, 0.5946], ["O", 0.7689, 0.6122, 0.8751], ["N", 0.8736, 0.3388, 0.7767], ["Al", 0.8663, 0.8036, 0.0921], ["O", 0.8822, 0.3798, 0.0713], ["O", 0.3717, 0.9099, 0.5712], ["O", 0.8098, 0.0318, 0.3315], ["Hf", 0.1663, 0.1405, 0.5993], ["O", 0.0388, 0.7719, 0.7933], ["Al", 0.2793, 0.9245, 0.7062], ["N", 0.2313, 0.6364, 0.9373], ["O", 0.1245, 0.9748, 0.9251], ["Al", 0.5301, 0.0483, 0.874], ["N", 0.5268, 0.6155, 0.4623], ["N", 0.0369, 0.0982, 0.2412], ["O", 0.5422, 0.9722, 0.7408], ["Al", 0.006, 0.2175, 0.3597], ["Al", 0.2329, 0.9102, 0.4856], ["Al", 0.9323, 0.6596, 0.8475], ["Al", 0.7177, 0.019, 0.4579], ["O", 0.5525, 0.3719, 0.5033], ["O", 0.7231, 0.553, 0.642], ["O", 0.9921, 0.7851, 0.5507], ["Al", 0.0199, 0.0723, 0.8648], ["O", 0.4893, 0.9005, 0.1563], ["Al", 0.4016, 0.1874, 0.7111], ["Al", 0.4712, 0.5145, 0.07], ["O", 0.4635, 0.2276, 0.1125], ["O", 0.9993, 0.5126, 0.9075], ["Hf", 0.3929, 0.6664, 0.8567], ["Hf", 0.2119, 0.4623, 0.2425], ["N", 0.5016, 0.6635, 1.0], ["O", 0.8095, 0.7726, 0.6946], ["Al", 0.3562, 0.9334, 0.0958], ["Al", 0.9936, 0.4485, 0.7659], ["O", 0.5317, 0.6555, 0.7247], ["O", 0.5984, 0.9098, 0.4862], ["O", 0.7594, 0.2934, 0.5865], ["O", 0.7185, 0.747, 0.0876], ["O", 0.5024, 0.1467, 0.5953], ["Hf", 0.3405, 0.6189, 0.4332], ["O", 0.56, 0.4073, 0.0018], ["Al", 0.9179, 0.9783, 0.232], ["O", 0.2818, 0.0581, 0.1578], ["Hf", 0.5248, 0.5148, 0.6194], ["O", 0.709, 0.2448, 0.9607], ["O", 0.6513, 0.7985, 0.8448], ["Hf", 0.544, 0.7427, 0.1802], ["O", 0.2237, 0.7408, 0.5038], ["O", 0.6978, 0.1346, 0.1435], ["O", 0.299, 0.2823, 0.6404], ["Hf", 0.2038, 0.4683, 0.9435], ["N", 0.7496, 0.0542, 0.6056], ["Al", 0.2852, 0.4236, 0.7003], ["O", 0.5363, 0.5532, 0.2006], ["N", 0.4589, 0.2055, 0.8593], ["Al", 0.8093, 0.4156, 0.2254], ["O", 0.8827, 0.5572, 0.1925], ["Al", 0.2376, 0.7615, 0.2464], ["O", 0.1114, 0.3185, 0.2857], ["O", 0.6624, 0.3391, 0.2223], ["O", 0.7639, 0.7237, 0.4868], ["O", 0.3873, 0.7303, 0.2909], ["O", 0.5989, 0.389, 0.7395], ["Al", 0.7384, 0.1793, 0.2802], ["Al", 0.6176, 0.7552, 0.4503], ["Al", 0.7793, 0.0882, 0.016], ["Al", 0.1877, 0.0426, 0.2849], ["O", 0.0622, 0.1703, 0.7433], ["Al", 0.0818, 0.6968, 0.4493], ["O", 0.648, 0.1584, 0.4058], ["N", 0.1691, 0.6245, 0.3159], ["Hf", 0.8912, 0.1719, 0.6524], ["O", 0.0949, 0.4622, 0.1016], ["O", 0.6843, 0.0254, 0.9082], ["O", 0.2438, 0.8202, 0.1025], ["Hf", 0.8301, 0.6648, 0.3293], ["Al", 0.01, 0.8772, 0.678], ["O", 0.9513, 0.6046, 0.4463], ["N", 0.9702, 0.7126, 0.0072], ["Al", 0.5064, 0.9856, 0.5943], ["N", 0.1444, 0.953, 0.6203], ["O", 0.323, 0.4649, 0.0959]]}, "run_times": ["r²SCAN and HSE06 on the channel in our DFT code, 2 runs (3 to 12 atoms): 8 to 30 s each on 16 vCPUs (AMD EPYC, Intel Xeon).", "melt and quench of the film with PET-MAD, 16 runs (144 atoms): 1,880 to 2,794 s each on 4 vCPUs (AMD EPYC).", "relaxation of the sheet on the film with PET-MAD and D3, 16 runs (180 atoms): 492 to 664 s each on 4 vCPUs (AMD EPYC).", "r²SCAN+rVV10 relaxation of the stack in our DFT code, 16 runs (180 atoms): 69 to 248 s each on 16 vCPUs (AMD EPYC, Intel Xeon).", "melt, quench and vibrations of the glass with PET-MAD, on its energy's gradient, 6 runs (115 atoms): 2,411 to 4,238 s each on 4 vCPUs (AMD EPYC, Intel Xeon).", "r²SCAN relaxation of the glass in our DFT code, 6 runs (115 atoms): 141 to 398 s each on 16 vCPUs (AMD EPYC, Intel Xeon).", "levels of the glass in our DFT code, once with HSE06 and twice with dielectric-dependent PBE0, 6 runs (115 atoms): 273 to 461 s each on 16 vCPUs (AMD EPYC)."]}